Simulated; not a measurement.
{"formula": "FeRhIrPd", "space_group": "P4mm", "property": "band gap", "method": {"name": "HSE06, without phonons or spin–orbit coupling", "program": "dft", "known_error": "In our tests HSE06 closed several narrow gaps, of up to 0.3 eV, and an optical one of 0.75 eV. A zero can also be false where the real crystal has a lower symmetry."}, "notes": ["The remaining notes are on the crystal's structure and ground state.", "r²SCAN puts the magnetic metals Cr, Fe and Co too low in energy beside many of their compounds, so one that has been made can seem unstable, most of all where that element is among its competing phases.", "r²SCAN can give a metal moments that are too large, or that the real one lacks, and can choose the wrong order."], "caution": "The crystal's structure or ground state is in some doubt; see the notes after the results.", "values": {"band_gap_eV": 0.0}, "structure": {"cell": {"a": 2.73, "c": 7.434}, "sites": [["Fe", "1a", 0, 0, 0], ["Rh", "1a", 0, 0, 0.4847], ["Ir", "1b", 0.5, 0.5, 0.2321], ["Pd", "1b", 0.5, 0.5, 0.7544]], "relaxed_in": "r²SCAN", "starting_structure": "a calculated one from the Alexandria database"}, "ground_state": {"method": "r²SCAN", "program": "dft", "energy_above_hull_meV_per_atom": 90, "band_gap_eV": 0.0, "band_gap_with_spin_orbit_eV": 0.0, "magnetic_order": "antiferromagnetic"}, "notes_on_the_results": {"notes": ["The remaining notes are on the crystal's structure and ground state.", "Against the structure on which the magnetic orders were first compared, the lowest one's relaxation strains the crystal by up to 1.8% and shifts atoms by up to 0.05 Å."]}, "run_times": {"this_property": ["HSE06 single point with band energies (8 atoms, 128 k-points, bands at 4 k-points, spin-polarised): 61 s on 16 vCPUs (AMD EPYC).", "HSE06 single point (8 atoms, 128 k-points, spin-polarised): 35 s on 16 vCPUs (AMD EPYC).", "Together these used 26 vCPU-minutes."]}}